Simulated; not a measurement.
{"material": "AlN with Be on 4.17% of the cation sites and Ti on 4.17% of the cation sites, stress-free", "series": ["AlN with 2 X on cation sites and 2 Ti on cation sites, in a cell of 48 formula units, stress-free: the element X changes", "AlN with 2 Be on cation sites and 2 X on cation sites, in a cell of 48 formula units, stress-free: the element X changes", "AlN with n Be on cation sites and n Ti on cation sites, in a cell of 48 formula units, stress-free: the number n changes"], "method": "Plane-wave PAW DFT in our DFT code, with static nuclei, in a neutral periodic cell of 48 formula units, Al44Be2Ti2N48. Structures were searched with the learned potential PET-MAD, which also proposed the steps, and relaxed on r²SCAN+rVV10's forces at the k-point (¼, ¼, ¼). Values in r²SCAN, PBEsol and LDA are each relaxed again in that functional, on its own lattice, and HSE06's are single points on the r²SCAN+rVV10 structures. Energies, gaps and charges are taken on four k-points that include Γ, after a search for lower electronic states, which also tries spin in the main method, and in the others if the gap is narrow. A gap is between the last filled and the first empty level there, a defect's included. The smooth cutoff is centred at 570 eV, or 510 eV in HSE06. The cell's size and c/a are free, and it keeps its hexagonal shape. The cations are in one fixed quasi-random arrangement. Coordinations are Hoppe's effective ones, with their weighted bond lengths. The dopants' and vacancies' sites aren't searched again in the reversed state, so it can differ in energy. Uniform reversal is a climbing elastic band on which the columns of atoms along c are held in step. The atoms are otherwise free. A barrier is its top over the starting state. That top wasn't tested for a second unstable direction, so a lower way may lie beside it. The polarisation is half the charge that a reversal moves along c, by Berry phases. Those phases, and the images' and the reversed state's energies, are at (¼, ¼, ¼). The steepest slope is the field along c at which the band's own path would run downhill throughout. Nothing is relaxed in a field, so it only estimates the intrinsic coercive field. Real films switch by nuclei and moving walls, at lower fields. The free path holds no atoms, and its barrier depends on the cell's size. It was searched with PET-MAD, on which its way between the saddles rests. The other methods have only the saddle that is highest in the main one.", "known_errors": ["The checks against measurements give mean differences, for r²SCAN+rVV10 unless another method is named. Our marks were set beforehand. A value's is in brackets, and changes between compositions or stresses have to be within 50% of their size, with 80% going the right way.", "The polarisation, against the remanent one of AlScN, AlBN, AlYN, AlGdN, GaScN and ZnMgO films: 7% off on 15 values (mark 10%); the changes are 37% off; 6 of 6 go the right way. This met our marks.", "The steepest slope of a uniform reversal's energy against its polarisation, in stress-free cells, against alloy films' coercive fields: 4.0 times as large on 9 values (mark 50%). This missed our marks. In clamped AlScN it's 6 times. Films switch by nuclei and moving walls.", "That slope's relative changes, against those of coercive fields: the changes are 39% off; 12 of 14 go the right way. This met our marks.", "Barriers have no measured values. Other dopants weren't checked, nor the effects of vacancies.", "VASP's r²SCAN+rVV10 differs by 1% on 6 barriers (of 228 meV per formula unit on average).", "In undoped crystals, on 24 barriers (of 409 meV per formula unit on average), the differences from the RPA are 3% for r²SCAN+rVV10, 4% for r²SCAN, 8% for PBEsol, 4% for LDA and 2% for HSE06.", "The free path is searched twice, the second time harder, and the lower sound one is kept. ", "Our DFT code warns that the Berry phases' mesh is coarse, but 2×2×4 k-points changed 7 polarisations by 0.2% at most.", "Another quasi-random arrangement of the dopants changed 12 uniform barriers by 4% on average, and 19 meV per formula unit at most."], "starting_state": {"r²SCAN+rVV10": {"a_A": 3.104, "c_A": 4.955, "c_over_a": 1.596, "mean_u": 0.3822, "least_and_most_buckling_of_a_column_A": [0.55, 0.63], "volume_per_cation_site_A3": 20.68, "by_element": {"Al": {"coordination": 4.0, "bond_A": 1.888, "bader_charge_e": 2.5}, "Be": {"coordination": 3.9, "bond_A": 1.826, "bader_charge_e": 1.73}, "Ti": {"coordination": 4.0, "bond_A": 1.916, "bader_charge_e": 2.05}, "N": {"coordination": 4.0, "bond_A": 1.887, "bader_charge_e": -2.45}}}, "gap_eV": {"r²SCAN+rVV10": 3.34, "HSE06": 4.41}}, "uniform_reversal": {"by the layered hexagonal structure": {"motion": "Each buckled layer flattens, and buckles the other way.", "barrier_meV_per_formula_unit": {"r²SCAN+rVV10": 196.0, "r²SCAN": 205.0, "PBEsol": 164.2, "LDA": 161.7, "HSE06": 194.2}, "polarisation_uC_per_cm2": {"r²SCAN+rVV10": 134.1, "r²SCAN": 134.0, "PBEsol": 133.0, "LDA": 135.1}, "steepest_slope_as_a_field_there_and_back_MV_per_cm": {"r²SCAN+rVV10": [27.3, 26.9], "r²SCAN": [28.2, 28.0], "PBEsol": [23.6, 23.0], "LDA": [23.8, 23.3]}, "reversed_state's_energy_meV_per_formula_unit": {"r²SCAN+rVV10": -0.1, "r²SCAN": 0.0, "PBEsol": -0.2, "LDA": -0.3}, "r²SCAN+rVV10": {"anions'_mean_travel_against_the_cations_A": 1.165, "effective_charge_of_an_anion_over_that_travel_e": -2.97, "images": {"charge_switched_uC_per_cm2": [0.0, 8.4, 21.3, 40.8, 67.9, 103.0, 133.6, 163.3, 198.8, 226.7, 246.6, 259.9, 268.3], "energy_meV_per_formula_unit": [0.0, 16.1, 60.8, 122.9, 176.4, 195.5, 192.9, 196.1, 177.2, 122.8, 60.3, 15.4, -0.1], "largest_force_left_eV_per_A": 0.08}}, "top": {"r²SCAN+rVV10": {"a_A": 3.264, "c_A": 4.228, "c_over_a": 1.296, "mean_u": 0.5237, "least_and_most_buckling_of_a_column_A": [-0.11, -0.09], "volume_per_cation_site_A3": 19.5, "by_element": {"Al": {"coordination": 4.4, "bond_A": 1.929, "bader_charge_e": 2.52}, "Be": {"coordination": 3.7, "bond_A": 1.838, "bader_charge_e": 1.75}, "Ti": {"coordination": 4.6, "bond_A": 1.96, "bader_charge_e": 2.07}, "N": {"coordination": 4.4, "bond_A": 1.927, "bader_charge_e": -2.47}}}, "gap_eV": {"r²SCAN+rVV10": 2.09, "HSE06": 3.09}}}}, "lowest_free_path_found": {"search": "PET-MAD relaxed 10 paths, towards 1 reversed state. The one that was kept, by its r²SCAN+rVV10 top, began as the route by the layered hexagonal structure, taken by single columns. It has 23 high summits in PET-MAD, of which r²SCAN+rVV10 refined 1.", "barrier_meV_per_formula_unit": {"r²SCAN+rVV10": 83.6, "r²SCAN": 80.3, "PBEsol": 81.6, "LDA": 84.5, "HSE06": 80.8}, "r²SCAN+rVV10": {"barrier_eV_per_cell": 4.01, "barrier_over_the_lowest_uniform_one": 0.43, "columns_at_the_top": {"under a fifth of the way": 8, "on their way": 1, "over four fifths of the way": 15}}, "top": {"r²SCAN+rVV10": {"a_A": 3.114, "c_A": 5.014, "c_over_a": 1.61, "mean_u": 0.5354, "least_and_most_buckling_of_a_column_A": [-0.62, 0.64], "volume_per_cation_site_A3": 21.05, "by_element": {"Al": {"coordination": 3.9, "bond_A": 1.883, "bader_charge_e": 2.5}, "Be": {"coordination": 4.0, "bond_A": 1.821, "bader_charge_e": 1.74}, "Ti": {"coordination": 3.9, "bond_A": 1.917, "bader_charge_e": 2.05}, "N": {"coordination": 3.9, "bond_A": 1.883, "bader_charge_e": -2.45}}}, "gap_eV": {"r²SCAN+rVV10": 2.94, "HSE06": 3.95}}}, "changes": {"from": "AlN, stress-free", "the barrier to uniform reversal by the layered hexagonal structure, in meV per formula unit": {"r²SCAN+rVV10": -30.2, "r²SCAN": -29.8, "PBEsol": -30.3, "LDA": -32.4, "HSE06": -29.4, "methods_agree_on_the_sign": "yes"}, "the barrier on the lowest free path found, in meV per formula unit": {"r²SCAN+rVV10": -11.4, "r²SCAN": -11.1, "PBEsol": -10.9, "LDA": -11.5, "HSE06": -11.2, "methods_agree_on_the_sign": "yes"}, "the polarisation that reverses by the layered hexagonal structure, in μC/cm²": {"r²SCAN+rVV10": -0.9, "r²SCAN": -0.7, "PBEsol": -0.8, "LDA": -0.9, "methods_agree_on_the_sign": "yes"}}, "r²SCAN+rVV10_structure_at_the_top_by_the_layered_hexagonal_structure": {"cell_A": [[9.791, 0.0, 0.0], [0.0, 11.305, 0.0], [0.0, 0.0, 8.456]], "fractional_positions": {"Al": "0.0015 0.9989 0.9641; 0.1684 0.2477 0.9635; 0.0001 0.1665 0.2145; 0.1662 0.4154 0.2091; 0.0029 0.0000 0.4651; 0.1677 0.2446 0.4657; 0.9997 0.1660 0.7147; 0.1676 0.4140 0.7205; 0.9990 0.5005 0.9629; 0.1660 0.7527 0.9630; 0.0032 0.6662 0.2155; 0.1687 0.9185 0.2199; 0.9991 0.4996 0.4660; 0.1677 0.7546 0.4659; 0.0017 0.6668 0.7135; 0.1723 0.9205 0.7089; 0.3335 0.0012 0.9749; 0.4982 0.2528 0.9575; 0.3345 0.1659 0.2197; 0.4992 0.4130 0.2198; 0.4987 0.2456 0.4707; 0.3345 0.1640 0.7097; 0.3381 0.4973 0.9582; 0.4998 0.7534 0.9589; 0.3308 0.6659 0.2094; 0.4974 0.9207 0.2216; 0.4981 0.7557 0.4706; 0.3340 0.6663 0.7200; 0.4951 0.9221 0.7077; 0.6648 0.9998 0.9642; 0.8328 0.2493 0.9647; 0.6650 0.1673 0.2138; 0.8340 0.4155 0.2145; 0.6648 0.0011 0.4651; 0.8332 0.2490 0.4643; 0.6652 0.1691 0.7152; 0.8322 0.4153 0.7144; 0.6621 0.4966 0.9515; 0.8342 0.7507 0.9594; 0.8338 0.9196 0.2152; 0.6663 0.4979 0.4773; 0.8349 0.7514 0.4702; 0.6646 0.6657 0.7116; 0.8327 0.9185 0.7139", "Be": "0.3321 0.0020 0.4533; 0.4998 0.4124 0.7104", "Ti": "0.3351 0.4982 0.4735; 0.6660 0.6650 0.2185", "N": "0.9999 0.0005 0.2277; 0.1660 0.2509 0.2277; 0.9988 0.1663 0.4767; 0.1644 0.4136 0.4799; 0.0008 0.9992 0.7254; 0.1667 0.2485 0.7256; 0.0001 0.1662 0.9765; 0.1674 0.4171 0.9730; 0.0007 0.4993 0.2270; 0.1679 0.7496 0.2281; 0.0010 0.6671 0.4761; 0.1734 0.9208 0.4733; 0.0001 0.4999 0.7259; 0.1676 0.7509 0.7248; 0.9999 0.6671 0.9769; 0.1649 0.9158 0.9796; 0.3325 0.0013 0.2144; 0.5004 0.2481 0.2318; 0.3325 0.1592 0.4745; 0.5016 0.4144 0.4650; 0.3339 0.0014 0.7393; 0.4989 0.2569 0.7208; 0.3346 0.1701 0.9787; 0.5008 0.4168 0.9870; 0.3307 0.5006 0.2279; 0.4961 0.7500 0.2295; 0.3340 0.6690 0.4797; 0.4936 0.9215 0.4717; 0.3398 0.4965 0.7244; 0.5001 0.7524 0.7237; 0.3343 0.6661 0.9731; 0.5021 0.9153 0.9817; 0.6675 0.0008 0.2275; 0.8331 0.2500 0.2251; 0.6683 0.1667 0.4784; 0.8336 0.4162 0.4771; 0.6652 0.0006 0.7256; 0.8339 0.2501 0.7280; 0.6649 0.1673 0.9746; 0.8311 0.4181 0.9758; 0.6678 0.4983 0.2325; 0.8360 0.7509 0.2280; 0.6659 0.6680 0.4773; 0.8334 0.9167 0.4768; 0.6599 0.4970 0.7202; 0.8326 0.7490 0.7251; 0.6659 0.6653 0.9754; 0.8330 0.9162 0.9763"}}, "run_times": ["one route's r²SCAN+rVV10 relaxations and elastic bands in our DFT code, with starts and steps from PET-MAD (96 atoms): 670 s on 8 vCPUs (AMD EPYC 9755).", "a search for paths with PET-MAD, and its r²SCAN+rVV10 saddles in our DFT code, 2 runs (96 atoms): 2,558 to 6,136 s each on 16 vCPUs (AMD EPYC 9755, Intel Xeon Platinum 8375C).", "r²SCAN+rVV10 single points in our DFT code, with a search for lower electronic states and Bader charges (96 atoms): 730 s on 8 vCPUs (AMD EPYC 9755).", "the phases, bands and saddle relaxed again in r²SCAN, in our DFT code, with steps from PET-MAD (96 atoms): 315 s on 8 vCPUs (AMD EPYC 9755).", "r²SCAN single points in our DFT code, with a search for lower electronic states (96 atoms): 224 s on 8 vCPUs (AMD EPYC 9755).", "the phases, bands and saddle relaxed again in PBEsol, in our DFT code, with steps from PET-MAD (96 atoms): 286 s on 8 vCPUs (AMD EPYC 9755).", "PBEsol single points in our DFT code, with a search for lower electronic states (96 atoms): 79 s on 8 vCPUs (AMD EPYC 9755).", "the phases, bands and saddle relaxed again in LDA, in our DFT code, with steps from PET-MAD (96 atoms): 329 s on 8 vCPUs (AMD EPYC 9755).", "LDA single points in our DFT code, with a search for lower electronic states (96 atoms): 47 s on 8 vCPUs (AMD EPYC 9755).", "HSE06 single points in our DFT code, with a search for lower electronic states (96 atoms): 33 s on one H100.", "r²SCAN+rVV10 single points in our DFT code, with a search for lower electronic states and Berry phases (96 atoms): 448 s on 8 vCPUs (AMD EPYC 9755).", "r²SCAN single points in our DFT code, with a search for lower electronic states and Berry phases (96 atoms): 319 s on 8 vCPUs (AMD EPYC 9755).", "PBEsol single points in our DFT code, with a search for lower electronic states and Berry phases (96 atoms): 82 s on 8 vCPUs (AMD EPYC 9755).", "LDA single points in our DFT code, with a search for lower electronic states and Berry phases (96 atoms): 98 s on 8 vCPUs (AMD EPYC 9755)."]}